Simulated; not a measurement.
{"formula": "Gd3NiPdAgIn3", "space_group": "P-6", "property": "electric field gradients and quadrupole couplings", "method": {"name": "r²SCAN", "program": "our DFT code", "known_error": "In our tests on 74 crystals, none a known magnet or with a U, 83 quadrupole couplings lay typically 10% from the measured ones, but small ones can be far off, and in four salts with nearly degenerate d orbitals Fe's Mössbauer splittings were mostly 1.6 to 3 times too large."}, "notes": ["The gradients are for atoms at rest. Vzz is the tensor's principal value of largest size. A coupling is the size of eQVzz/h, for the isotope's tabulated quadrupole moment Q (Stone, IAEA, INDC(NDS)-0833, 2021).", "Spin–orbit coupling is left out, which can move the gradients at and beside Gd and In. In our tests it moved some heavy elements' by next to nothing, and Bi's in Bi₂Se₃ by over half.", "The gradient at Pd is what is left of large parts that cancel. In our repeats of gradients over 0.3 × 10²¹ V/m² that passed our other checks, our DFT code's and VASP's sizes differed by over a quarter at 3 of 36 sites of Pd and 12 of 55 of Pt.", "The gradient at Ni is less sure than the known error says. In our repeats of gradients over 0.3 × 10²¹ V/m² that passed our other checks, our DFT code's and VASP's sizes differed by over a quarter at 17 of 48 sites of Ni and 12 of 44 of Ir, against 4% of all others.", "The gradient at Gd is less sure than the known error says: in our tests on three metals, Gd's was 0.4 to 1.6 times the measured one.", "The gradients are those of the magnetic state, whose order, uneven filling of the orbitals or slight distortion can give a site a gradient or an asymmetry that the structure's symmetry forbids. Where it makes a site's atoms differ, the largest is given. An NQR line leaves out the hyperfine field of that order, which would split it.", "The remaining notes are on the crystal's structure and ground state.", "r²SCAN can choose the wrong magnetic order in a metal."], "caution": "Some of these results are doubtful; see the notes after them.", "values": {"sites": {"Gd": {"Vzz_1e21_V_per_m2": 2.54, "asymmetry": 0.11, "isotope": "155Gd", "quadrupole_coupling_size_MHz": 78.1, "highest_NQR_line_MHz": 39.1}, "Ni": {"Vzz_1e21_V_per_m2": 2.8, "asymmetry": 0.0, "isotope": "61Ni", "quadrupole_coupling_size_MHz": 11.0, "highest_NQR_line_MHz": 5.48}, "Pd": {"Vzz_1e21_V_per_m2": 14.1, "asymmetry": 0.0, "isotope": "105Pd", "quadrupole_coupling_size_MHz": 225, "highest_NQR_line_MHz": 67.4}, "Ag": {"Vzz_1e21_V_per_m2": 9.52, "asymmetry": 0.0}, "In": {"Vzz_1e21_V_per_m2": -2.82, "asymmetry": 0.39, "Vzz_axis": "at right angles to c", "isotope": "115In", "quadrupole_coupling_size_MHz": 52.6, "highest_NQR_line_MHz": 8.66}}}, "structure": {"cell": {"a": 7.673, "c": 3.892}, "sites": [["Gd", "3j", 0.0129, 0.4109, 0], ["Ni", "1a", 0, 0, 0], ["Pd", "1d", "1/3", "2/3", 0.5], ["Ag", "1f", "2/3", "1/3", 0.5], ["In", "3k", 0.2451, 0.2431, 0.5]], "relaxed_in": "r²SCAN", "starting_structure": "a calculated one from the Open Quantum Materials Database"}, "ground_state": {"method": "r²SCAN", "program": "our DFT code", "energy_above_hull_meV_per_atom": 0, "magnetic_order": "ferromagnetic"}, "notes_on_the_results": {"notes": ["By Löwdin's projections, In's p orbital along the axis of Vzz holds 0.87 electrons, and the two across it 0.79 each on average. These counts move charge from anions to cations, so they compare only between sites with like neighbours, and to about 0.03 electron. In our tests an imbalance of under 0.2 electron followed the gradient poorly.", "At Gd, Ni, Pd and Ag, a coarser mesh of k-points may change the gradient by up to a quarter, or by 0.04 × 10²¹ V/m² where it is small."]}, "run_times": {"this_property": ["Our DFT code, r²SCAN single point with electric field gradients, 2 runs (9 atoms, spin-polarised): 63 s (1,200 k-points) and 2.0 min (2,541 k-points) on 16 vCPUs (AMD EPYC).", "Our DFT code, r²SCAN single point (9 atoms, 624 k-points, spin-polarised): 44 s on 16 vCPUs (AMD EPYC).", "Together these used 61 vCPU-minutes."]}}